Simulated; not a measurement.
{"formula": "NbPt5", "space_group": "Cmmm", "property": "optical response and colour of a metal", "method": {"name": "r²SCAN", "program": "dft", "known_error": "In our tests on 21 metals, its reflectance near 633 nm missed the measured one by 4 percentage points in the median, but by 19 to 28 in copper, TiN and AuAl₂, and in an earlier test by 38 in VN."}, "notes": ["The spectrum is that of independent particles, without local fields or spin–orbit coupling. The free electrons' damping isn't calculated, but taken as 0.1 eV. The transitions between bands are smeared by 0.1 eV, and their lifetimes, which would smooth peaks and dips, are left out.", "A reflectance is a flat surface's at normal incidence, and the colour is that of its mirror reflection in daylight. They and ε are means over polarisations. The film is free-standing and has that mean ε, and the sunlight is AM1.5G. The sphere is far smaller than the wavelength, and a value for a range is a mean over photon energy.", "The lowest plasmon is taken as the first energy at which ε₁ rises through zero with an ε₂ under 2, or under 5 if that zero is sharp."], "structure": {"cell": {"a": 3.935, "b": 11.855, "c": 4.003}, "sites": [["Nb", "2a", 0, 0, 0], ["Pt", "2c", 0.5, 0, 0.5], ["Pt", "4i", 0, 0.3409, 0], ["Pt", "4j", 0, 0.1647, 0.5]], "relaxed_in": "r²SCAN", "starting_structure": "a calculated one from the Alexandria database"}, "values": {"unscreened_plasma_energy_of_free_electrons_eV": 4.46, "least_unscreened_plasma_energy_over_polarisations_eV": 3.63, "polarisation_of_plasmon_and_onset": "along c", "lowest_plasmon_eV": null, "interband_onset_eV": null, "reflectance_percent": {"450 nm": 64, "550 nm": 63, "633 nm": 62, "650 nm": 63}, "permittivity_at_633_nm": {"ε1": 3.5, "ε2": 38}, "interband_ε2": {"0.5 eV": 84, "0.75 eV": 41, "1 eV": 36, "1.25 eV": 36, "1.5 eV": 37, "2 eV": 37, "3 eV": 24, "5 eV": 7.2}, "colour_CIELAB": {"L*": 84, "a*": -1, "b*": -1, "C*": 2}, "sunlight_absorbed_by_an_opaque_piece_percent": 36, "daylight_through_a_10_nm_film_percent": 10, "width_of_hyperbolic_range_eV": 0.0, "absorption_of_a_small_sphere_in_water_um2_per_um3": {"400 to 700 nm": 8.1, "700 to 1350 nm": 3.3}, "mean_interband_ε2_from_800_to_2500_nm": 42}, "ground_state": {"method": "r²SCAN", "program": "dft", "energy_above_hull_meV_per_atom": 15, "magnetic_order": "none"}, "notes_on_the_results": {"notes": ["The free electrons' plasma energy is 4.46 eV (4.7 along a, 3.6 along b and 4.9 along c). The plasmon is given for light polarised along c, where the crystal conducts best. That polarisation's ε₁ first rises through zero at 1.15 eV, but with an ε₂ of 37 that is too damped to count as a plasmon. That polarisation has no plasmon up to 24 eV.", "For light polarised along c, the ε₂ of the transitions between bands is already over 1 at 0.3 eV, the lowest energy that is looked at, so no onset is given.", "At 633 nm, by axis, ε is −3.7 + 35i along a, 8.0 + 46i along b and 6.2 + 33i along c. Depending on the polarisation, it reflects 64% along a, 64% along b and 59% along c, a contrast of 5 points.", "The absorption of a small sphere of it in water has no strong, clear peak between 0.5 and 5 eV, but rises to 67 μm² per μm³ by 5 eV. The sphere's plasmon needs ε₁ near −3.5 and a small ε₂.", "From 0.84 eV to 1.15 eV, ε₁ is negative for one polarisation and positive for another, and that is the widest of several such stretches. But to count as hyperbolic it has to be larger in size than ε₂ in both, and no such range is 0.05 eV wide. Within that stretch it comes nearest at 0.98 eV, where ε is 1.9 + 41i along a, 8.8 + 35i along b and −10 + 39i along c."]}, "run_times": {"this_property": ["r²SCAN single point with independent-particle optics (6 atoms, 648 k-points, 59 empty bands): 27 min on 4 vCPUs (AMD EPYC)."]}}